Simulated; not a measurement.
{"step": "CF3C(O)O* → CF3CO* + O*", "face": "Ir(111)", "about": "Part of a network of reactions for the thermal atomic layer deposition of Ir on itself. The slab was cut from the crystal at rev-vdW-DF2's lattice (a = 3.859 Å), and is 11.1 Å thick, with its lowest 67% of atoms held. In rev-vdW-DF2's tests of this slab with Cl, CO and an adatom, a finer k-mesh than the energies' moved an energy of adsorption by up to 0.02 eV (1.0%), a wider cell (where the site was the same) by 0.05 eV (2.3%), and more held layers by 0.06 eV (2.9%), where the percentages are of those energies' mean size.", "method": "Plane-wave PAW DFT in our DFT code. rev-vdW-DF2 made the structures and vibrations, from starts that learned potentials proposed, and r²SCAN+rVV10, optB88-vdW and RPBE are single points on those structures. optB88-vdW is close kin to rev-vdW-DF2, so their agreement shows little, and RPBE has no dispersion, so it binds large fragments too weakly. A star marks what is adsorbed. Each fragment is alone in its cell on a clean face, where a film that grows is crowded and rough. Energies are electronic, with no zero-point energy unless they say so. The slab is Ir96, with its lowest 64 atoms held, in a cell of 1.03 nm² by 30 Å, with a dipole correction. Its k-mesh is 2×2 shifted for structures and 3×3 shifted for energies, which are extrapolated from a Gaussian smearing of 0.2 eV. Each energy had a search for lower electronic states. rev-vdW-DF2's also tested for a magnet, and the other methods have spin only where it found one. Wavenumbers are with the slab held still, so by the reduced mass the stretch of a bond to one of its atoms is too low, by up to about half where that atom is much the lighter. Reactants and products are each at their lowest found, and apart, from runs that aren't among those timed here. Atoms count as bonded within 1.22 times the sum of their covalent radii plus 0.1 Å, and hollows of different stacking aren't told apart.", "search": "The learned potential PET-MAD began 18 scans and 40 guesses with the bonds half made, and refined the lowest, which it also tried at 24 other places. Another learned potential climbed from 32 copies of the lowest tops. DFT tried 3 of the lowest paths, and a lower one may exist. Moves between sites and conformers are taken to be faster than the step. One calculator jumped between all these structures, which is the likely cause of any warning on its trajectory's energy.", "known_errors": ["Against 15 barriers of small molecules on Ru, Rh, Ir and NiAl, derived from measurements (three are those of functionals that match molecular beams, one of them RPBE), the mean absolute error was 0.41 eV (46% of the mean size) in rev-vdW-DF2, 0.50 (55%) in r²SCAN+rVV10, 0.35 (39%) in optB88-vdW and 0.16 (18%) in RPBE. On average rev-vdW-DF2 put the 7 from the gas 0.56 eV (77%) too low, the 5 splittings on the surface 0.29 eV (31%) too low and the 3 recombinations 0.28 eV (22%) too high. In rev-vdW-DF2, 29 differences between them of over 0.2 eV (0.87 on average) were 58% off, and 86% had the right sign. So rev-vdW-DF2 missed our pass mark (0.2 eV and 25%, with differences under 50% off and 85% right in sign). RPBE met it. Trends between faces are barely tested. No measured case had a halogen, a precursor or a large ligand, or was on Mo or a silicide.", "A random 162 steps were searched again on PET-MAD alone, about three times as hard and from another seed. In rev-vdW-DF2 its top was over 0.1 eV lower (about 14% of a typical barrier) in 24, and that much higher in 11. Only 10 of the lower ones were converged saddles that lead to the products, and those were at most 0.5 eV lower.", "As a test of the program alone, VASP made r²SCAN+rVV10 single points on the same structures for 1099 steps of smaller fragments without spin. Its barriers differed from our DFT code's by a mean 0.004 eV (0.6% of their mean size), and by at most 0.03."], "outcome": "The top is a saddle that was converged on DFT's forces, with a negative curvature along its mode. DFT relaxations from its two sides gave the structures before and after it. Those could stop at 0.05 eV/Å, so either may be a shelf and no true minimum.", "top_above_the_reactants_eV": {"rev-vdW-DF2": 1.22, "r²SCAN+rVV10": 1.29, "optB88-vdW": 1.22, "RPBE": 1.59, "range": "0.37 eV, 28% of their mean size (0.07 eV without RPBE)"}, "reaction_energy_eV": {"rev-vdW-DF2": 0.32, "r²SCAN+rVV10": 0.3, "optB88-vdW": 0.33, "RPBE": 0.57, "range": "0.27 eV, 71% of their mean size (0.03 eV without RPBE)", "signs": "agree"}, "rates": {"about": "By transition-state theory, at kT/h over the highest in free energy of the top and the two sides, with no tunnelling, diffusion or count of equivalent paths. Where two fragments meet, a constant is per site, and is to be multiplied by both coverages. The adsorbate's atoms vibrate harmonically on a rigid slab, with imaginary modes and those under 50 cm⁻¹ raised to that, which understates the entropy of what is loosely bound.", "°C": [200, 300, 400], "forward": {"rev-vdW-DF2_zero_point_change_to_the_top_eV": -0.09, "rev-vdW-DF2_prefactor_over_the_top_at_300_°C_per_s": "2.8e+12", "log10_rate_constant_per_s": {"rev-vdW-DF2": [0.3, 2.5, 4.0], "r²SCAN+rVV10": [-0.5, 1.8, 3.5], "optB88-vdW": [0.3, 2.4, 4.0], "RPBE": [-3.7, -0.8, 1.2], "range": [4.0, 3.3, 2.8], "range_without_RPBE": [0.8, 0.7, 0.5]}}, "backward": {"rev-vdW-DF2_zero_point_change_to_the_top_eV": -0.03, "rev-vdW-DF2_prefactor_over_the_top_at_300_°C_per_s": "5.7e+12", "log10_rate_constant_per_s": {"rev-vdW-DF2": [3.4, 5.0, 6.2], "r²SCAN+rVV10": [2.4, 4.2, 5.5], "optB88-vdW": [3.5, 5.1, 6.3], "RPBE": [2.1, 4.0, 5.3], "range": [1.4, 1.1, 1.0], "range_without_RPBE": [1.1, 0.9, 0.8]}}}, "in_rev-vdW-DF2": {"apart": {"CF3C(O)O*": "O to 1 Ir (×2)", "O*": "O to 3 Ir", "CF3CO*": "O to 1 Ir; C to 1 Ir"}, "along_the_path": {"before": {"eV_against_the_top_on_the_structures_mesh": -0.46, "parting_C2–O3_Å": 1.37, "bonded": "O to 1 Ir (×2); C to 1 Ir"}, "top": {"eV_against_the_top_on_the_structures_mesh": 0.0, "parting_C2–O3_Å": 1.92, "bonded": "O to 1 Ir; C to 1 Ir; O to 2 Ir"}, "after": {"eV_against_the_top_on_the_structures_mesh": -0.74, "parting_C2–O3_Å": 3.36, "bonded": "O to 1 Ir; C to 1 Ir; O to 3 Ir"}}, "at_the_top": {"bonds_to_the_slab_Å": {"O1–Ir(s)": [2.14], "C2–Ir(s)": [2.02], "O3–Ir(s)": [2.02, 2.11]}, "own_bonds_Å": {"O1–C2": 1.28, "C2–C4": 1.54, "C4–F5": 1.36, "C4–F6": 1.35, "C4–F7": 1.34}, "bader_charge_e": -1.01, "bader_charges_e": {"O1": -1.01, "C2": 0.79, "O3": -0.72, "C4": 1.8, "F5": -0.62, "F6": -0.64, "F7": -0.61}, "work_function_eV": {"clean": 5.75, "with_it": 6.13}, "d_band_centre_of_the_bonded_atoms_when_clean_eV": -2.13, "largest_move_of_a_slab_atom_Å": 0.12, "wavenumbers_cm-1": "254i 46 59 69 150 173 242 266 325 387 443 467 508 557 605 709 903 1078 1130 1182 1319", "structure_Å": "O1 0.00 0.00 2.06; C2 0.57 -1.13 1.92; O3 -0.78 -2.46 1.59; C4 1.15 -1.72 3.22; F5 2.28 -1.03 3.53; F6 1.48 -3.02 3.10; F7 0.29 -1.60 4.24; Ir(s) -0.22 0.80 0.08; Ir(s) 1.24 -1.53 0.05; Ir(s) -0.25 -3.86 0.10; Ir(s) -1.69 -1.57 0.03"}}, "run_times": ["a search for a fragment's poses with the learned potential PET-MAD (103 atoms): 813 s on 16 vCPUs (AMD EPYC).", "a search for a step's saddles with the learned potential PET-MAD (103 atoms): 1,448 s on 16 vCPUs (AMD EPYC).", "rev-vdW-DF2 search for a saddle and its ends in our DFT code, with the learned potential PET-MAD choosing the steps, 2 runs (103 atoms): 1,443 to 2,318 s each on 16 vCPUs (AMD EPYC, Intel Xeon).", "rev-vdW-DF2 relaxation of a slab in our DFT code (96 atoms): 58 s on 16 vCPUs (AMD EPYC).", "rev-vdW-DF2 single point on a slab in our DFT code, with a search for lower electronic states, 3 runs (96 to 103 atoms): 37 to 542 s each on 16 vCPUs (AMD EPYC).", "r²SCAN+rVV10 single point on a slab in our DFT code, with a search for lower electronic states, 2 runs (96 to 103 atoms): 244 to 276 s each on 16 vCPUs (AMD EPYC).", "optB88-vdW single point on a slab in our DFT code, with a search for lower electronic states, 2 runs (96 to 103 atoms): 70 to 249 s each on 16 vCPUs (AMD EPYC, Intel Xeon).", "RPBE single point on a slab in our DFT code, with a search for lower electronic states, 2 runs (96 to 103 atoms): 52 to 92 s each on 16 vCPUs (AMD EPYC).", "searches for saddles and their ends with a learned potential, and not DFT (103 atoms): 19 s on one shared H100.", "rev-vdW-DF2 force constants of an adsorbate by finite differences in our DFT code, 2 runs (103 atoms): 418 to 1,239 s each on 16 vCPUs (AMD EPYC, Intel Xeon)."]}